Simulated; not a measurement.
{"formula": "Y4FeIn", "space_group": "C2/c", "property": "relaxed structure and formation energy", "method": {"name": "r²SCAN", "program": "dft", "known_error": "On magnetic metals in our tests, it missed measured formation enthalpies by 0.08 eV per atom and volumes by 2% on average. Its competing phases and elements may have used any of our builds. Put on one zero, their energies agreed within 0.13 meV per atom in nine of ten, but about one magnetic run in fifty ended in another state."}, "notes": ["A learned potential took the relaxation's first steps, and DFT finished it. No distortion of lower symmetry was looked for, except any that an order of spins or orbitals brings, so the crystal may be unstable against one.", "The hull is built from a list of measured and predicted phases of these elements, in the same method. Most of those were relaxed by a learned potential and then loosely by DFT, which in a few left the potential's cell as it was.", "In our tests the cohesive energies of 22 transition metals missed by 0.4 eV per atom on average, and a compound carries its elements' errors in proportion.", "The states at the Fermi level are averaged over about 0.1 eV.", "A label such as Y1 counts that element's sites, in the structure's order.", "The formation energy is relative to hcp Y (ferromagnetic in r²SCAN, unlike the real metal; the moments lower that metal by about 40 meV per Y atom), ferromagnetic bcc Fe and tetragonal In.", "Our list of phases has no other structure of this formula, so none was compared.", "r²SCAN puts the magnetic metals Cr, Fe and Co too low in energy beside many of their compounds, so one that has been made can seem unstable, most of all where that element is among its competing phases. In our tests, the formation energies of CoSb, Co₂P, Zr₂Co, HfCo₂, FeGe, FeSi and Cr₃Si lay about 0.1 to 0.2 eV per atom above measured ones, but those of Pt's alloys with Cr or Fe (CrPt₃, FePt, FePt₃ and Fe₃Pt) lay about as far below.", "r²SCAN can give a metal moments that are too large, or that the real one lacks, and can choose the wrong order."], "structure": {"cell": {"a": 8.787, "b": 13.256, "c": 6.054, "beta": 108.88}, "sites": [["Y", "8f", 0.1078, 0.1716, 0.0533], ["Y", "8f", 0.2166, 0.4255, 0.3753], ["Fe", "4e", 0, 0.0005, 0.25], ["In", "4e", 0, 0.6268, 0.25]], "relaxed_in": "r²SCAN", "before_relaxation": {"source": "a calculated one from the Alexandria database", "space_group": "C2/c", "cell": {"a": 8.752, "b": 12.815, "c": 6.084, "beta": 106.95}, "sites": [["Y", "8f", 0.1062, 0.162, 0.0452], ["Y", "8f", 0.2198, 0.4213, 0.3908], ["Fe", "4e", 0, 0.0009, 0.25], ["In", "4e", 0, 0.6267, 0.25]]}}, "values": {"formation_energy_eV_per_atom": -0.162, "energy_above_hull_meV_per_atom": 95, "cohesive_energy_eV_per_atom": 4.09, "band_gap_eV": 0.0, "states_at_fermi_level_per_eV_per_atom": 0.74, "unenhanced_sommerfeld_coefficient_mJ_per_K2_per_mol_of_atoms": 1.74, "density_g_per_cm3": 5.24, "volume_Å3_per_atom": 27.8, "magnetic_order": "antiferromagnetic", "kind_of_order_is_decided_in_this_method": true, "net_moment_μB_per_formula_unit": 0.0, "dimensions_of_bonding": 3, "is_polar": false, "nearest_neighbours_Å": {"Y–Fe": 2.86, "Y–In": 3.21}, "neighbours": {"Y1": "2 Fe at 2.86 and 2.89 Å (64° apart), 2 In at 3.21 and 3.32 Å and 7 Y at 3.47 to 3.66 Å", "Y2": "2 Fe at 2.94 and 3.00 Å, 3 In (1 at 3.22, 1 at 3.47 and 1 at 3.71 Å) and 7 Y at 3.50 to 3.66 Å", "Fe": "8 Y at 2.86 to 3.00 Å and 2 Fe at 3.03 Å", "In": "10 Y at 3.21 to 3.71 Å"}, "lowest_mixture_of_other_formulas": [{"formula": "Y2In", "space_group": "P6_3/mmc", "share_of_atoms": 0.462, "formation_energy_eV_per_atom": -0.495, "structure_is_from": "the Materials Project"}, {"formula": "Y", "share_of_atoms": 0.282}, {"formula": "Y6Fe13In", "space_group": "I4/mcm", "share_of_atoms": 0.256, "formation_energy_eV_per_atom": -0.111, "structure_is_by_analogy": true}], "energy_above_that_mixture_meV_per_atom": 95}, "run_times": {"relaxation_and_ground_state": ["The learned potential PET-OMat, first guess at the structure, which DFT may not use (12 atoms): 11 s on 4 vCPUs (Intel Xeon).", "r²SCAN single point (12 atoms, 30 k-points, spin-polarised): 29 s on 4 vCPUs (AMD EPYC).", "r²SCAN single point, 16 runs: from 10 s (12 atoms, 150 k-points, light settings) to 2.4 min (24 atoms, 80 k-points, spin-polarised, light settings) on 16 vCPUs (AMD EPYC), summing to 13 min.", "r²SCAN relaxation, 2 runs (spin-polarised): 48 s (24 atoms, 60 k-points, 5 steps) and 77 s (12 atoms, 126 k-points, 7 steps) on 16 vCPUs (AMD EPYC).", "r²SCAN single point (12 atoms, 150 k-points, spin-polarised, light settings): 44 s on 16 vCPUs (AMD EPYC).", "r²SCAN single point with band energies (24 atoms, 144 k-points, bands at 146 k-points, spin-polarised): 86 s on 16 vCPUs (AMD EPYC).", "Together these used 4.6 vCPU-hours."]}}